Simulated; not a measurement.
{"material": "CuAu(101) on LiCl(001) (rock salt structure)", "family": "metal films on oxides and halides", "design": {"metal": "CuAu(101)", "substrate": "LiCl(001)"}, "interface": "CuAu(101) on LiCl(001) (rock salt structure)", "metal_structure": "L1₀", "model": "A clean film on a clean face, at 0 K. It is strained to a common cell with at least six of its atoms to a layer, and never to a smaller one or a multiple of that, even where the two lattices match, so it usually meets the face at many different sites. The work of adhesion is the work to part them, or twice the metal's surface energy if that is less. The contact angle follows from it by the Young–Dupré equation.", "method": "r²SCAN+rVV10 with PAW, in the DFT code. The learned potential PET-MAD searched for the face's reconstruction and the film's placing, and DFT relaxed the lowest that it found, with the ceramic's lower half held and the film's outer layers rigid. There is no dipole correction. Each material's crystal, the ceramic's surface energy and the metal's were calculated once beforehand, and aren't among this design's timed runs. The crystals are from the DFT code, and a surface energy whose method isn't given above is from the DFT code.", "check_against_measurements": {"summary": "The work of adhesion was compared with published wetting, mostly read at second hand (Harding 1970, Ogino 1973, Li 1992, Gladkikh 2015, and others). Nearly all is of liquid drops, whose works were divided by 0.78, the median ratio of the liquids' measured tensions to the calculated surface energies. On 46 pairs, changes were 0.73 J/m² off, against 0.84 for predicting none, but changes of substrate alone were no better than predicting none, and Fe, Co and Ni on silica came out about 1 J/m² too low. So the least change is supported only for a change of metal. A single contact angle, fitted to all pairs, does better, at 0.60. Pairs that reacted in the laboratory were left out, though some are allowed here, such as Ti on MgO. The angle was not scored, and the height and the barrier are unchecked. Three pairs that were found later, on Y₂O₃ and BaTiO₃, were missed by 0.4 to 0.6 J/m², and leave those figures nearly as they are. Only 16 of the listed crystals were compared, so the rest are unchecked, as are films of Sb, Bi and compounds.", "properties": {"work of adhesion": {"bar": "missed, with an error in a change of 0.73 J/m² where at most 0.45 was allowed, and 73% of signs right where 80% were needed", "least_change_taken_as_resolved": "0.8 J/m²"}}, "failed": {"a work of adhesion's change between two substrates": "an error in a change of 0.68 J/m², against a bar of 0.45 and 0.60 for predicting no change"}}, "warnings": ["The film is perfectly ordered, and none of its elements is let gather at a face. Its contact angle is only formal."], "work_of_adhesion_J_per_m2": 0.39, "work_to_part_J_per_m2": 0.39, "work_to_part_before_sides_relax_J_per_m2": 0.41, "work_to_part_by_PET_MAD_J_per_m2": 0.15, "given_back_as_sides_relax_J_per_m2": {"film": 0.0, "ceramic": 0.01}, "contact_angle_degrees": 136, "metal_surface_energy_J_per_m2": 1.41, "ceramic_surface_energy_mean_of_both_faces_J_per_m2": 0.29, "first_layer_above_highest_ceramic_atom_angstrom": 2.99, "first_layer_to_nearest_ceramic_atom": {"Au–Cl": {"least_angstrom": 3.18, "mean_angstrom": 3.4, "film_atoms": 8, "film_atoms_near_the_least": 5, "near_means_within_angstrom": 0.35}, "Au–Li": {"least_angstrom": 3.26, "mean_angstrom": 3.42, "film_atoms": 8, "film_atoms_near_the_least": 7, "near_means_within_angstrom": 0.35}, "Cu–Cl": {"least_angstrom": 2.93, "mean_angstrom": 3.45, "film_atoms": 8, "film_atoms_near_the_least": 2, "near_means_within_angstrom": 0.35}, "Cu–Li": {"least_angstrom": 3.31, "mean_angstrom": 3.56, "film_atoms": 8, "film_atoms_near_the_least": 7, "near_means_within_angstrom": 0.35}}, "in_the_top_angstrom_of_a_cell_of_the_bare_face": "1 Cl and 1 Li", "area_angstrom2": 103.2, "film_principal_strains": [0.0187, -0.0187], "angle_as_laid_between_film_shortest_in_plane_bond_and_face_shortest_repeat_degrees": 4.8, "k_mesh": [4, 2, 1], "electron_barrier_with_HSE06_edges_eV": 4.31, "ceramic_HSE06_gap_on_its_mesh_eV": 7.9, "barrier_range_over_the_middle_atoms_eV": 0.18, "barrier_definition": "The bulk's HSE06 conduction edge, lined up on the electrostatic potential at the slab's middle atoms, less the slab's r²SCAN+rVV10 Fermi level. The range is the span of those atoms' line-ups. That span is between single sites of a thin, relaxed slab, and isn't the mean's error. In 173 test designs the innermost atoms alone moved the mean by at most about 0.25 eV.", "crystals": ["LiCl is indexed in Fm-3m, with a = 5.080 Å, as DFT relaxed it. It started from the Crystallography Open Database's entry 1010326, which PET-MAD relaxed first.", "CuAu is indexed in P4/mmm, with a = 2.845 Å, c = 3.533 Å, as DFT relaxed it. It started from the Crystallography Open Database's entry 9004223, which PET-MAD relaxed first."], "structure_relaxed_by_PET_MAD": {"cell_angstrom": [[-7.184, 0.0, 0.0], [-3.592, -14.368, 0.0], [0.0, 0.0, 28.654]], "elements": ["Cl", "Cl", "Cl", "Cl", "Cl", "Cl", "Cl", "Cl", "Li", "Li", "Li", "Li", "Li", "Li", "Li", "Li", "Cl", "Cl", "Cl", "Cl", "Cl", "Cl", "Cl", "Cl", "Li", "Li", "Li", "Li", "Li", "Li", "Li", "Li", "Cl", "Cl", "Cl", "Cl", "Cl", "Cl", "Cl", "Cl", "Li", "Li", "Li", "Li", "Li", "Li", "Li", "Li", "Cl", "Cl", "Cl", "Cl", "Cl", "Cl", "Cl", "Cl", "Li", "Li", "Li", "Li", "Li", "Li", "Li", "Li", "Cu", "Cu", "Cu", "Cu", "Cu", "Cu", "Cu", "Cu", "Au", "Au", "Au", "Au", "Au", "Au", "Au", "Au", "Cu", "Cu", "Cu", "Cu", "Cu", "Cu", "Cu", "Cu", "Au", "Au", "Au", "Au", "Au", "Au", "Au", "Au", "Cu", "Cu", "Cu", "Cu", "Cu", "Cu", "Cu", "Cu", "Au", "Au", "Au", "Au", "Au", "Au", "Au", "Au", "Cu", "Cu", "Cu", "Cu", "Cu", "Cu", "Cu", "Cu", "Au", "Au", "Au", "Au", "Au", "Au", "Au", "Au"], "positions_angstrom": [[-5.389, -8.983, 5.5], [-5.389, -5.391, 5.5], [-5.389, -1.799, 5.5], [-8.981, -8.983, 5.5], [-1.797, -5.391, 5.5], [-1.797, -1.799, 5.5], [-5.389, -12.575, 5.5], [-8.981, -12.575, 5.5], [-7.186, -10.779, 5.667], [-7.186, -7.187, 5.667], [-7.186, -3.595, 5.667], [-3.594, -10.779, 5.667], [-3.594, -7.187, 5.667], [-3.594, -3.595, 5.667], [-3.594, -0.003, 5.667], [-0.002, -0.003, 5.667], [-7.184, -10.776, 8.105], [-7.184, -7.184, 8.105], [-7.184, -3.592, 8.105], [-3.592, -10.776, 8.105], [-3.592, -7.184, 8.105], [-3.592, -3.592, 8.105], [-3.592, 0.0, 8.105], [0.0, 0.0, 8.105], [-5.388, -8.98, 8.105], [-5.388, -5.388, 8.105], [-5.388, -1.796, 8.105], [-8.98, -8.98, 8.105], [-1.796, -5.388, 8.105], [-1.796, -1.796, 8.105], [-5.388, -12.572, 8.105], [-8.98, -12.572, 8.105], [-5.396, -8.988, 10.741], [-5.386, -5.411, 10.7], [-5.393, -1.798, 10.69], [-8.984, -8.988, 10.724], [-1.823, -5.414, 10.713], [-1.785, -1.794, 10.691], [-5.393, -12.558, 10.708], [-8.954, -12.553, 10.723], [-7.176, -10.774, 10.563], [-7.195, -7.183, 10.699], [-7.197, -3.594, 10.674], [-3.593, -10.778, 10.705], [-3.61, -7.186, 10.58], [-3.591, -3.589, 10.681], [-3.592, -0.004, 10.683], [0.015, 0.002, 10.658], [-7.146, -10.783, 13.586], [-7.22, -7.188, 13.268], [-7.197, -3.607, 13.289], [-3.576, -10.785, 13.274], [-3.65, -7.195, 13.532], [-3.598, -3.593, 13.258], [-3.58, -0.015, 13.269], [0.026, 0.002, 13.316], [-5.398, -8.984, 13.236], [-5.403, -5.38, 13.136], [-5.39, -1.802, 13.14], [-8.995, -8.976, 13.161], [-1.809, -5.384, 13.186], [-1.792, -1.798, 13.148], [-5.366, -12.591, 13.144], [-8.97, -12.586, 13.202], [-14.074, -10.831, 16.395], [-14.928, -21.617, 16.417], [-14.513, -16.231, 16.523], [-11.819, -12.66, 16.547], [-9.118, -9.045, 16.562], [-17.195, -19.804, 16.535], [-12.253, -18.024, 16.52], [-16.769, -14.438, 16.511], [-14.289, -13.523, 16.434], [-11.583, -9.927, 16.442], [-14.719, -18.903, 16.434], [-12.048, -15.33, 16.436], [-9.357, -11.737, 16.453], [-13.817, -8.121, 16.444], [-12.46, -20.686, 16.451], [-16.968, -17.104, 16.428], [-15.259, -12.455, 18.674], [-12.564, -8.857, 18.67], [-15.708, -17.839, 18.676], [-13.017, -14.24, 18.68], [-10.325, -10.65, 18.695], [-18.401, -21.438, 18.694], [-13.463, -19.627, 18.68], [-10.767, -16.042, 18.678], [-12.801, -11.542, 18.709], [-10.099, -7.948, 18.729], [-13.235, -16.939, 18.738], [-10.544, -13.35, 18.748], [-15.024, -9.772, 18.722], [-15.921, -20.544, 18.713], [-10.986, -18.733, 18.747], [-15.482, -15.142, 18.736], [-13.76, -10.468, 20.938], [-14.658, -21.244, 20.938], [-14.209, -15.856, 20.938], [-11.515, -12.264, 20.938], [-8.821, -8.672, 20.938], [-16.903, -19.448, 20.938], [-11.964, -17.652, 20.938], [-16.454, -14.06, 20.938], [-13.985, -13.162, 20.938], [-11.291, -9.57, 20.938], [-14.434, -18.55, 20.938], [-11.74, -14.958, 20.938], [-16.23, -11.366, 20.938], [-17.128, -22.142, 20.938], [-12.189, -20.346, 20.938], [-16.679, -16.754, 20.938], [-14.82, -11.881, 23.154], [-12.126, -8.289, 23.154], [-15.269, -17.269, 23.154], [-12.575, -13.677, 23.154], [-9.881, -10.085, 23.154], [-17.963, -20.861, 23.154], [-13.024, -19.065, 23.154], [-10.33, -15.473, 23.154], [-12.351, -10.983, 23.154], [-13.249, -21.759, 23.154], [-12.8, -16.371, 23.154], [-10.106, -12.779, 23.154], [-14.596, -9.187, 23.154], [-15.494, -19.963, 23.154], [-17.739, -18.167, 23.154], [-15.045, -14.575, 23.154]]}, "structure_relaxed_by_DFT": {"cell_angstrom": [[-7.184, 0.0, 0.0], [-3.592, -14.368, 0.0], [0.0, 0.0, 28.654]], "elements": ["Cl", "Cl", "Cl", "Cl", "Cl", "Cl", "Cl", "Cl", "Li", "Li", "Li", "Li", "Li", "Li", "Li", "Li", "Cl", "Cl", "Cl", "Cl", "Cl", "Cl", "Cl", "Cl", "Li", "Li", "Li", "Li", "Li", "Li", "Li", "Li", "Cl", "Cl", "Cl", "Cl", "Cl", "Cl", "Cl", "Cl", "Li", "Li", "Li", "Li", "Li", "Li", "Li", "Li", "Cl", "Cl", "Cl", "Cl", "Cl", "Cl", "Cl", "Cl", "Li", "Li", "Li", "Li", "Li", "Li", "Li", "Li", "Cu", "Cu", "Cu", "Cu", "Cu", "Cu", "Cu", "Cu", "Au", "Au", "Au", "Au", "Au", "Au", "Au", "Au", "Cu", "Cu", "Cu", "Cu", "Cu", "Cu", "Cu", "Cu", "Au", "Au", "Au", "Au", "Au", "Au", "Au", "Au", "Cu", "Cu", "Cu", "Cu", "Cu", "Cu", "Cu", "Cu", "Au", "Au", "Au", "Au", "Au", "Au", "Au", "Au", "Cu", "Cu", "Cu", "Cu", "Cu", "Cu", "Cu", "Cu", "Au", "Au", "Au", "Au", "Au", "Au", "Au", "Au"], "positions_angstrom": [[-5.389, -8.983, 5.5], [-5.389, -5.391, 5.5], [-5.389, -1.799, 5.5], [-8.981, -8.983, 5.5], [-1.797, -5.391, 5.5], [-1.797, -1.799, 5.5], [-5.389, -12.575, 5.5], [-8.981, -12.575, 5.5], [-7.186, -10.779, 5.667], [-7.186, -7.187, 5.667], [-7.186, -3.595, 5.667], [-3.594, -10.779, 5.667], [-3.594, -7.187, 5.667], [-3.594, -3.595, 5.667], [-3.594, -0.003, 5.667], [-0.002, -0.003, 5.667], [-7.184, -10.776, 8.105], [-7.184, -7.184, 8.105], [-7.184, -3.592, 8.105], [-3.592, -10.776, 8.105], [-3.592, -7.184, 8.105], [-3.592, -3.592, 8.105], [-3.592, 0.0, 8.105], [0.0, 0.0, 8.105], [-5.388, -8.98, 8.105], [-5.388, -5.388, 8.105], [-5.388, -1.796, 8.105], [-8.98, -8.98, 8.105], [-1.796, -5.388, 8.105], [-1.796, -1.796, 8.105], [-5.388, -12.572, 8.105], [-8.98, -12.572, 8.105], [-5.393, -8.988, 10.661], [-5.384, -5.392, 10.644], [-5.394, -1.8, 10.645], [-8.978, -8.986, 10.651], [-1.807, -5.399, 10.654], [-1.787, -1.793, 10.646], [-5.392, -12.573, 10.648], [-8.968, -12.565, 10.657], [-7.178, -10.779, 10.662], [-7.181, -7.184, 10.665], [-7.194, -3.599, 10.667], [-3.594, -10.78, 10.666], [-3.602, -7.189, 10.673], [-3.585, -3.591, 10.665], [-3.598, -0.008, 10.659], [0.013, -0.0, 10.676], [-7.17, -10.784, 13.325], [-7.188, -7.185, 13.165], [-7.195, -3.61, 13.21], [-3.589, -10.783, 13.165], [-3.614, -7.198, 13.277], [-3.59, -3.584, 13.182], [-3.592, -0.014, 13.178], [0.02, 0.006, 13.231], [-5.388, -8.986, 13.186], [-5.386, -5.381, 13.106], [-5.397, -1.815, 13.129], [-8.98, -8.979, 13.096], [-1.805, -5.401, 13.164], [-1.788, -1.793, 13.132], [-5.385, -12.587, 13.102], [-8.974, -12.576, 13.168], [-14.186, -10.979, 16.244], [-15.066, -21.767, 16.292], [-14.634, -16.384, 16.352], [-11.94, -12.798, 16.381], [-9.245, -9.194, 16.392], [-17.326, -19.965, 16.361], [-12.388, -18.176, 16.36], [-16.89, -14.577, 16.333], [-14.4, -13.649, 16.269], [-11.702, -10.055, 16.284], [-14.848, -19.049, 16.282], [-12.162, -15.459, 16.305], [-9.458, -11.861, 16.307], [-13.938, -8.264, 16.284], [-12.59, -20.825, 16.304], [-17.085, -17.237, 16.284], [-15.267, -12.472, 18.498], [-12.578, -8.866, 18.496], [-15.722, -17.851, 18.5], [-13.039, -14.244, 18.503], [-10.343, -10.66, 18.514], [-18.412, -21.453, 18.512], [-13.481, -19.635, 18.506], [-10.78, -16.057, 18.507], [-12.813, -11.552, 18.529], [-10.11, -7.962, 18.545], [-13.252, -16.945, 18.55], [-10.558, -13.36, 18.551], [-15.042, -9.782, 18.532], [-15.941, -20.549, 18.533], [-11.003, -18.747, 18.549], [-15.499, -15.153, 18.538], [-13.694, -10.374, 20.727], [-14.592, -21.15, 20.727], [-14.143, -15.762, 20.727], [-11.449, -12.17, 20.727], [-8.755, -8.578, 20.727], [-16.837, -19.354, 20.727], [-11.898, -17.558, 20.727], [-16.388, -13.966, 20.727], [-13.918, -13.068, 20.727], [-11.224, -9.476, 20.727], [-14.367, -18.456, 20.727], [-11.673, -14.864, 20.727], [-16.163, -11.272, 20.727], [-17.061, -22.048, 20.727], [-12.122, -20.252, 20.727], [-16.612, -16.66, 20.727], [-14.754, -11.788, 22.943], [-12.06, -8.196, 22.943], [-15.203, -17.176, 22.943], [-12.509, -13.584, 22.943], [-9.815, -9.992, 22.943], [-17.897, -20.768, 22.943], [-12.958, -18.972, 22.943], [-10.264, -15.38, 22.943], [-12.284, -10.89, 22.943], [-13.182, -21.666, 22.943], [-12.733, -16.278, 22.943], [-10.039, -12.686, 22.943], [-14.529, -9.094, 22.943], [-15.427, -19.87, 22.943], [-17.672, -18.074, 22.943], [-14.978, -14.482, 22.943]]}, "run_times": ["search of a film's placings with PET-MAD (128 atoms): 63 s on 16 vCPUs (AMD EPYC).", "r²SCAN+rVV10 relaxation of a slab, 5 runs (64 to 128 atoms): 54 to 478 s each on 16 vCPUs (AMD EPYC, Intel Xeon).", "r²SCAN+rVV10 relaxation of a joined cell (128 atoms): 319 s on 16 vCPUs (AMD EPYC).", "r²SCAN+rVV10 relaxation of a bare slab, 2 runs (64 atoms): 36 to 76 s each on 16 vCPUs (AMD EPYC).", "r²SCAN+rVV10 relaxation of a bare film in the DFT code, 2 runs (64 atoms): 63 to 110 s each on 16 vCPUs (AMD EPYC).", "r²SCAN+rVV10 single point of a crystal (2 atoms): 4 s on 16 vCPUs (Intel Xeon).", "HSE06 single point of a crystal (2 atoms): 7 s on 16 vCPUs (Intel Xeon).", "r²SCAN+rVV10 single point of a joined cell (128 atoms): 80 s on 16 vCPUs (AMD EPYC)."]}